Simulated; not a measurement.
{"formula": "YAgAu2Zn2", "space_group": "P-3m1", "property": "electric field gradients and quadrupole couplings", "method": {"name": "r²SCAN", "program": "dft", "known_error": "These runs use's own PAW data, which differ from the ground state's."}, "notes": ["The gradients are for atoms at rest. Vzz is the tensor's principal value of largest size. A coupling is the size of eQVzz/h, for the isotope's tabulated quadrupole moment Q (Stone, IAEA, INDC(NDS)-0833, 2021).", "Spin–orbit coupling is left out, which can move the gradients at and beside Au. In our tests it moved some heavy elements' by next to nothing, and Bi's in Bi₂Se₃ by over half."], "caution": "Some of these results are doubtful; see the notes after them.", "structure": {"cell": {"a": 4.468, "c": 6.442}, "sites": [["Y", "1a", 0, 0, 0], ["Ag", "1b", 0, 0, 0.5], ["Au", "2d", "1/3", "2/3", 0.2611], ["Zn", "2d", "1/3", "2/3", 0.6895]], "relaxed_in": "r²SCAN", "starting_structure": "a calculated one from the Alexandria database"}, "values": {"sites": {"Y": {"Vzz_1e21_V_per_m2": -2.6, "asymmetry": 0.0}, "Ag": {"Vzz_1e21_V_per_m2": 2.17, "asymmetry": 0.0}, "Au": {"Vzz_1e21_V_per_m2": 18.7, "asymmetry": 0.0, "Vzz_axis": "along c (towards a neighbouring Zn)", "isotope": "197Au", "quadrupole_coupling_size_MHz": 247, "highest_NQR_line_MHz": 123}, "Zn": {"Vzz_1e21_V_per_m2": 5.82, "asymmetry": 0.0, "isotope": "67Zn", "quadrupole_coupling_size_MHz": 17.2, "highest_NQR_line_MHz": 5.15}}}, "ground_state": {"method": "r²SCAN", "program": "dft", "energy_above_hull_meV_per_atom": 1, "magnetic_order": "none"}, "notes_on_the_results": {"notes": ["By Löwdin's projections in the DFT code, Au's d orbitals hold 9.71 electrons, and dxy + dx²−y² − (dxz + dyz)/2 − dz² is −0.02, with z along the axis of Vzz. These counts move charge from anions to cations, so they compare only between sites with like neighbours, and to about 0.03 electron. A positive imbalance makes Vzz more positive, but uneven p orbitals, which aren't counted, often outweigh it.", "The gradient at Au is less sure than the known error says. Those of linear gold(I) were 11 to 38% too small, and those of square-planar gold(III) up to 1.9 mm/s off, most of all where the measured one is near zero.", "At Y, Ag and Zn, a coarser mesh of k-points may change the gradient by up to a quarter, or by 0.04 × 10²¹ V/m² where it is small."]}, "run_times": {"this_property": ["r²SCAN single point with electric field gradients (6 atoms, 3,888 k-points): 56 s on 4 vCPUs (Intel Xeon).", "r²SCAN single point with electric field gradients on a coarser k-mesh as a check (6 atoms, 1,960 k-points): 19 s on 4 vCPUs (Intel Xeon).", "r²SCAN single point (6 atoms, 972 k-points): 23 s on 4 vCPUs (AMD EPYC).", "Together these used 6.5 vCPU-minutes."]}}